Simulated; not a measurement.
{"formula": "Ti3C2S", "space_group": "P6_3/mmc", "property": "relaxed structure and formation energy", "method": {"name": "r²SCAN", "program": "dft", "known_error": "On alloys and other crystals with few anions or none in our tests, it missed measured formation enthalpies by 0.05 eV per atom and volumes by 1.5% on average. Its competing phases and elements may have used any of our builds. Put on one zero, their energies agreed within 0.13 meV per atom in nine of ten, but about one magnetic run in fifty ended in another state."}, "notes": ["A learned potential took the relaxation's first steps, and DFT finished it. No distortion of lower symmetry was looked for, except any that an order of spins or orbitals brings, so the crystal may be unstable against one.", "The hull is built from a list of measured and predicted phases of these elements, in the same method. Most of those were relaxed by a learned potential and then loosely by DFT, which in a few left the potential's cell as it was.", "In our tests the cohesive energies of 22 transition metals missed by 0.4 eV per atom on average, and a compound carries its elements' errors in proportion.", "The states at the Fermi level are averaged over about 0.1 eV.", "A label such as Ti1 counts that element's sites, in the structure's order.", "Our list of phases has no other structure of this formula, so none was compared."], "values": {"formation_energy_eV_per_atom": -1.279, "energy_above_hull_meV_per_atom": 0, "cohesive_energy_eV_per_atom": 6.65, "band_gap_eV": 0.0, "states_at_fermi_level_per_eV_per_atom": 0.22, "unenhanced_sommerfeld_coefficient_mJ_per_K2_per_mol_of_atoms": 0.51, "density_g_per_cm3": 4.73, "volume_Å3_per_atom": 11.68, "magnetic_order": "none", "dimensions_of_bonding": 3, "is_polar": false, "nearest_neighbours_Å": {"Ti–C": 2.11, "Ti–S": 2.51}, "neighbours": {"Ti1": "6 C at 2.22 Å and 12 Ti (6 at 2.95 and 6 at 3.16 Å) [TiC₆ octahedron]", "Ti2": "3 C at 2.11 Å, 3 S at 2.51 Å and 10 Ti (3 at 2.95, 6 at 3.16 and 1 at 3.45 Å) [TiC₃S₃ octahedron, angles 78 to 97°]", "C": "6 Ti (3 at 2.11 and 3 at 2.22 Å)", "S": "6 Ti at 2.51 Å"}, "lowest_mixture_of_other_formulas": [{"formula": "Ti2CS", "space_group": "P6_3/mmc", "share_of_atoms": 0.667, "formation_energy_eV_per_atom": -1.427, "structure_is_from": "the Materials Project"}, {"formula": "TiC", "space_group": "Fm-3m", "share_of_atoms": 0.333, "formation_energy_eV_per_atom": -0.98, "structure_is_from": "the Materials Project"}], "energy_above_that_mixture_meV_per_atom": -1}, "structure": {"cell": {"a": 3.165, "c": 16.159}, "sites": [["Ti", "2a", 0, 0, 0], ["Ti", "4f", "1/3", "2/3", 0.1433], ["C", "4f", "1/3", "2/3", 0.5781], ["S", "2b", 0, 0, 0.25]], "relaxed_in": "r²SCAN", "before_relaxation": {"source": "a calculated one from the Open Quantum Materials Database", "space_group": "P6_3/mmc", "cell": {"a": 3.169, "c": 16.167}, "sites": [["Ti", "2a", 0, 0, 0], ["Ti", "4f", "1/3", "2/3", 0.1436], ["C", "4f", "1/3", "2/3", 0.5776], ["S", "2b", 0, 0, 0.25]]}}, "notes_on_the_results": {"notes": ["Through its 6 C, Ti1 shares edges with 12 Ti, and corners with 6 Ti (Ti–C–Ti 175°). Through its 3 C and 3 S, Ti2 shares a face with 1 Ti, edges with 9 Ti, and corners with 9 Ti (Ti–C/S–Ti 137 to 175°).", "The formation energy is relative to ω-Ti (lower in r²SCAN than its usual form), graphite and orthorhombic S₈.", "The relaxed crystal is itself among the listed phases, one from OQMD.", "No lower state came from starting with parallel spins.", "It has no gap, as the valence and conduction bands overlap, by at least 0.41 eV."]}, "run_times": {"relaxation_and_ground_state": ["The learned potential PET-MAD, first guess at the structure, which DFT may not use (12 atoms): 7 s on 4 vCPUs (AMD EPYC).", "r²SCAN single point, 5 runs (12 atoms): from 10 s (363 k-points, light settings) to 16 s (768 k-points) on 4 vCPUs (AMD EPYC), summing to 59 s.", "r²SCAN relaxation (12 atoms, 432 k-points, 6 steps): 14 s on 16 vCPUs (AMD EPYC).", "r²SCAN single point with band energies, 2 runs (12 atoms, 441 k-points): 9 s (bands at 153 k-points) and 15 s (bands at 428 k-points) on 16 vCPUs (AMD EPYC).", "r²SCAN single point with band energies, 2 runs (12 atoms, 441 k-points): 11 s (bands at 28 k-points) and 12 s (bands at 20 k-points) on 4 vCPUs (AMD EPYC).", "Together these used 16 vCPU-minutes."]}}